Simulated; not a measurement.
{"formula": "BaMn2(P2O7)2", "space_group": "P-1", "property": "effective masses", "method": {"name": "r²SCAN+U without spin–orbit coupling or phonons, as the bare bands' conductivity masses, averaged over each edge's carriers at 300 K", "program": "The DFT code and BoltzTraP2 26.3.1"}, "notes": ["A carrier's mass is the harmonic mean over directions.", "The distance to the next band is the least at one k-point, among the states within 0.1 eV of the edge.", "The moments are held in their order, which a real crystal may have lost at 300 K. Another order, even of nearly the same energy, can halve or double a heavy mass.", "Values are capped at 50 mₑ. A heavier mass is only rough, and the interpolation's noise can make it far too light.", "These masses can depend strongly on the U, and with the same U two codes differed by a quarter in one of our tests. Real carriers in such a crystal may hop as small polarons, which are left out.", "Coordinates of k are in the reciprocal axes of the conventional cell.", "The remaining notes are on the crystal's structure and ground state.", "In our tests on oxides, the gap in r²SCAN with a U missed measured ones by 0.5 eV on average, and was about as often too wide as too narrow.", "r²SCAN+U can choose the wrong magnetic order, or give one to a crystal that really has none."], "caution": "Some of these results are doubtful; see the notes after them.", "structure": {"cell": {"a": 6.038, "b": 6.101, "c": 8.196, "alpha": 96.87, "beta": 100.2, "gamma": 105.08}, "sites": [["Ba", "1a", 0, 0, 0], ["Mn", "2i", 0.3798, 0.6918, 0.2324], ["P", "2i", 0.1764, 0.4697, 0.8028], ["P", "2i", 0.4797, 0.2448, 0.3356], ["O", "2i", 0.0726, 0.6872, 0.269], ["O", "2i", 0.2028, 0.647, 0.9546], ["O", "2i", 0.2558, 0.6036, 0.6566], ["O", "2i", 0.3164, 0.3664, 0.2372], ["O", "2i", 0.3288, 0.3059, 0.836], ["O", "2i", 0.4339, 0.0157, 0.2172], ["O", "2i", 0.4532, 0.2299, 0.5105]], "relaxed_in": "r²SCAN+U (U = 1.7 eV on Mn)", "starting_structure": "a guess, made by putting other elements into another crystal's structure, and relaxing or resizing it with learned potentials"}, "values": {"electron_mass_mₑ": 2.1, "electron_masses_by_direction_mₑ": {"at 17° from [1−10]": 1.0, "at 18° from [110]": 2.3, "normal to the ab plane": "over 50"}, "electron_density_of_states_mass_mₑ": 3.9, "effective_density_of_conduction_states_at_300_K_per_cm3": 2e+20, "conduction_bottom_at": "Γ", "distance_to_the_next_conduction_band_of_its_spin_eV": 2.32, "hole_mass_mₑ": 8.5, "hole_masses_by_direction_mₑ": {"at 10° from [1−10]": 6.6, "at 9° from [11−1]": 8.1, "at 5° from [111]": 12}, "hole_density_of_states_mass_mₑ": 6.9, "effective_density_of_valence_states_at_300_K_per_cm3": 4.6e+20, "valence_top_at": "zone-boundary point k = (0.5, −0.5, 0)", "distance_to_the_next_valence_band_of_its_spin_eV": 0.67}, "ground_state": {"method": "r²SCAN+U", "program": "dft", "energy_above_hull_meV_per_atom": 0, "magnetic_order": "antiferromagnetic"}, "notes_on_the_results": {"notes": ["Electrons, whose edge lies at Γ: 1.04 mₑ at 17° from [1−10], 2.27 at 18° from [110] and 5100 normal to the ab plane, with a harmonic mean of 2.14. Their density-of-states mass, with all bands and valleys, is 3.93 mₑ. At the edge's own wavevector, the next band of its spin lies 2.45 eV higher. Among the states within 0.1 eV of the edge, that vertical distance falls to about 2.32 eV.", "The gap of these bands, 1.52 eV, is well under HSE06's, 3.13, but HSE06 can overstate the gaps of such compounds, so either may be the nearer."], "on_the_method": {"known_error": "We have no test on magnets or on bands as narrow as its holes', whose masses depend strongly on the functional and the U, and whose real carriers often hop as small polarons."}}, "run_times": {"this_property": ["r²SCAN+U single point with band energies, 5 runs (21 atoms, 144 k-points, spin-polarised): from 74 s (bands at 110 k-points) to 2.1 min (bands at 303 k-points) on 16 vCPUs (AMD EPYC), summing to 8.3 min.", "BoltzTraP2, band interpolation and Boltzmann transport (21 atoms, 4 bands, 638 irreducible k-points): 10 s on 4 vCPUs (AMD EPYC).", "Together these used 2.2 vCPU-hours."]}}